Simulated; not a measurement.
{"formula": "Ba3PaPu2O9", "space_group": "C2/m", "property": "electric field gradients and quadrupole couplings", "method": {"name": "r²SCAN+U (U = 1 eV on Pu)", "program": "dft", "known_error": "In our tests on 74 crystals, none a known magnet or with a U, 83 quadrupole couplings lay typically 10% from the measured ones, but small ones can be far off, and in four salts with nearly degenerate d orbitals Fe's Mössbauer splittings were mostly 1.6 to 3 times too large."}, "notes": ["The gradients are for atoms at rest. Vzz is the tensor's principal value of largest size. A coupling is the size of eQVzz/h, for the isotope's tabulated quadrupole moment Q (Stone, IAEA, INDC(NDS)-0833, 2021). A site's number counts its element's sites in the structure's order.", "Spin–orbit coupling is left out, which can move the gradients at and beside Pa and Pu. In our tests it moved some heavy elements' by next to nothing, and Bi's in Bi₂Se₃ by over half.", "The gradients are those of the magnetic state, whose order, uneven filling of the orbitals or slight distortion can give a site a gradient or an asymmetry that the structure's symmetry forbids. Where it makes a site's atoms differ, the largest is given. An NQR line leaves out the hyperfine field of that order, which would split it.", "The remaining notes are on the crystal's structure and ground state.", "Few compounds of Pa have been made, so a missing competing phase is likelier than usual.", "r²SCAN+U can choose the wrong magnetic order, or give one to a crystal that really has none."], "caution": "Some of these results are doubtful; see the notes after them.", "structure": {"cell": {"a": 10.832, "b": 6.232, "c": 7.722, "beta": 90.86}, "sites": [["Ba", "2a", 0, 0, 0], ["Ba", "4i", 0.336, 0, 0.3085], ["Pa", "2c", 0, 0, 0.5], ["Pu", "4i", 0.3374, 0, 0.8272], ["O", "2b", 0, 0.5, 0], ["O", "4e", 0.25, 0.25, 0], ["O", "4i", 0.1914, 0, 0.6038], ["O", "8j", 0.0456, 0.2434, 0.3119]], "relaxed_in": "r²SCAN+U (U = 1 eV on Pu)", "starting_structure": "a calculated one from the Alexandria database"}, "values": {"sites": {"Ba1": {"Vzz_1e21_V_per_m2": 10.9, "asymmetry": 0.16, "isotope": "137Ba", "quadrupole_coupling_size_MHz": 62.4, "highest_NQR_line_MHz": 31.3}, "Ba2": {"Vzz_1e21_V_per_m2": -9.32, "asymmetry": 0.14, "isotope": "137Ba", "quadrupole_coupling_size_MHz": 53.2, "highest_NQR_line_MHz": 26.7}, "Pa": {"Vzz_1e21_V_per_m2": null}, "Pu": {"Vzz_1e21_V_per_m2": null}, "O1": {"Vzz_1e21_V_per_m2": 0.65, "asymmetry": 0.27, "Vzz_axis": "at 73° to its shortest bond (to Pu)", "isotope": "17O", "quadrupole_coupling_size_MHz": 0.4, "highest_NQR_line_MHz": 0.118}, "O2": {"Vzz_1e21_V_per_m2": -1.99, "asymmetry": 0.4, "Vzz_axis": "at 12° to its shortest bond (to Pu)", "isotope": "17O", "quadrupole_coupling_size_MHz": 1.23, "highest_NQR_line_MHz": 0.36}, "O3": {"Vzz_1e21_V_per_m2": -1.39, "asymmetry": 0.42, "Vzz_axis": "towards a neighbouring Pa", "isotope": "17O", "quadrupole_coupling_size_MHz": 0.859, "highest_NQR_line_MHz": 0.25}, "O4": {"Vzz_1e21_V_per_m2": -1.37, "asymmetry": 0.4, "Vzz_axis": "towards a neighbouring Pa", "isotope": "17O", "quadrupole_coupling_size_MHz": 0.846, "highest_NQR_line_MHz": 0.246}}}, "ground_state": {"method": "r²SCAN+U", "program": "dft", "energy_above_hull_meV_per_atom": 37, "magnetic_order": "antiferromagnetic"}, "notes_on_the_results": {"notes": ["In 10²¹ V/m², Vzz comes out as +9.07 (asymmetry 0.88) at Pa and −8.15 (asymmetry 0.60) at Pu. That isn't given as a value, since the f shell may be partly filled, and this calculation can't be relied on for which of its orbitals are filled.", "By Löwdin's projections, O2's p orbital along the axis of Vzz holds 1.64 electrons, and the two across it 1.64 each on average; O3's p orbital along the axis of Vzz holds 1.61 electrons, and the two across it 1.63 each on average; O4's p orbital along the axis of Vzz holds 1.60 electrons, and the two across it 1.63 each on average. These counts move charge from anions to cations, so they compare only between sites with like neighbours, and to about 0.03 electron. In our tests an imbalance of under 0.2 electron followed the gradient poorly.", "Where the asymmetry is near 1, Vzz's sign and axis say little.", "The remaining notes are on the crystal's structure and ground state.", "The crystal's relaxation began in space group P-3m1 with 15 atoms in the primitive cell, and didn't keep that symmetry.", "The ground state's moments on plutonium are the spins alone, without the orbital moments that spin–orbit coupling brings. The real moments on plutonium, and their order, may be quite different, or they may vanish.", "The electrons with a U may settle in several states, and this is the lowest that a search found in this cell. An order of f orbitals can distort a crystal far more here than it really does."]}, "run_times": {"this_property": ["r²SCAN+U single point with electric field gradients (30 atoms, 72 k-points, spin-polarised): 3.1 min on 16 vCPUs (Intel Xeon).", "r²SCAN+U single point (30 atoms, 72 k-points, spin-polarised): 3.5 min on 16 vCPUs (Intel Xeon).", "Together these used 1.7 vCPU-hours."]}}